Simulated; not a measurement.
{"formula": "Li2O", "space_group": "Pnma", "property": "surface energy and band edges", "of": {"face": "(1 0 0)", "termination": "Li, with Li at 0.66 Å and 2 O at 1.21 Å beneath it as cut"}, "method": {"name": "r²SCAN on a slab, with HSE06 for the band edges that are marked so", "program": "dft", "known_error": "In our tests on ten faces, ionisation energies were on average 0.4 eV off in HSE06 and 0.8 in r²SCAN, and up to 1.1 and 1.7 too low (MgO), and seven faces' affinities 0.3 and 0.4 eV off on average, and up to 0.9 and 1.2; the surface energy is untested."}, "notes": ["The band edges are the crystal's own, and leave out the face's states in the gap.", "The cut parts a slightly buckled plane of atoms, and a face that ends in the whole plane can have very different values.", "The cut breaks 33.4 Li–O (1.96 to 2.07 Å) bonds per nm², for the two new faces together.", "The slab is bare and stoichiometric. A learned potential (PET-OMat) chose its cut and starting positions, from which r²SCAN relaxed it, with its middle held. A reconstruction may have been missed.", "The remaining notes are on the crystal's structure and ground state.", "The gap in r²SCAN is typically 20 to 30% too narrow, by our tests."], "caution": "Some of these results are doubtful; see the notes after them.", "values": {"surface_energy_J_per_m2": 0.81, "ionisation_energy_eV": 3.82, "electron_affinity_eV": -2.76, "ionisation_energy_hse06_eV": 4.45, "electron_affinity_hse06_eV": -3.03, "filled_surface_states_above_valence_top_eV": 0.24, "tensile_surface_stress_averaged_over_directions_N_per_m": 1.8, "outer_atoms_move_out_from_slab_middle_A": {"Li": -0.38}}, "structure": {"cell": {"a": 5.054, "b": 3.089, "c": 5.813}, "sites": [["Li", "4c", 0.011, 0.25, 0.159], ["Li", "4c", 0.141, 0.25, 0.5799], ["O", "4c", 0.2541, 0.25, 0.9005]], "relaxed_in": "r²SCAN", "starting_structure": "a calculated one from the Materials Cloud three-dimensional crystals database, as copied in the data set Massive Atomic Diversity", "slab": {"atoms": 48, "thickness_A": 20.2, "surface_cell": {"a": 3.09, "b": 5.81, "gamma": 90.0}}}, "ground_state": {"method": "r²SCAN", "program": "dft", "energy_above_hull_meV_per_atom": 89, "magnetic_order": "none"}, "notes_on_the_results": {"notes": ["The slab's lowest empty level lies 3.4 eV below the crystal's conduction band. It isn't counted as a state of the face, since it is bound by under 0.7 eV, if at all, and so probably spreads into the vacuum.", "The gap is wider than any in our tests, so the band edges may be off by more than in those.", "The remaining notes are on the crystal's structure and ground state.", "The crystal lies 89 meV per atom above another structure of this formula, a measured one (COD 4121514) in space group Fm-3m."]}, "run_times": {"this_property": ["The learned potential PET-OMat, first guess at the structure, which DFT may not use (12 atoms): 10 s on 4 vCPUs (AMD EPYC).", "The learned potential PET-OMat, screening and relaxations of candidate slabs, 3 runs (at most 128 atoms): from 82 s (1 face) to 8.2 min (12 faces) on 16 vCPUs (AMD EPYC), summing to 12 min.", "r²SCAN relaxation in a fixed cell, 6 runs (cell with vacuum): from 5 s (36 atoms, 18 k-points, 4 steps) to 15 s (60 atoms, 18 k-points, 6 steps) on 16 vCPUs, summing to 58 s.", "r²SCAN single point, 9 runs: from 4 s (12 atoms, 140 k-points) to 16 s (36 atoms, 28 k-points, cell with vacuum) on 4 vCPUs (AMD EPYC), summing to 84 s.", "r²SCAN single point, 3 runs (cell with vacuum): from 7 s (36 atoms, 28 k-points) to 10 s (60 atoms, 21 k-points) on 16 vCPUs (AMD EPYC), summing to 25 s.", "r²SCAN single point with band energies, 3 runs (cell with vacuum): from 15 s (36 atoms, 28 k-points, bands at 37 k-points) to 18 s (48 atoms, 28 k-points, bands at 37 k-points) on 16 vCPUs, summing to 50 s.", "r²SCAN single point with band energies (12 atoms, 72 k-points, bands at 1 k-point): 3 s on 4 vCPUs (AMD EPYC).", "HSE06 single point (12 atoms, 72 k-points): 6 s on 16 vCPUs (AMD EPYC).", "HSE06 single point, 3 runs (cell with vacuum): from 33 s (24 atoms, 12 k-points) to 64 s (36 atoms, 8 k-points) on 16 vCPUs, summing to 2.6 min.", "Together these used 4.5 vCPU-hours.", "These runs were for 3 cuts of its faces together."]}}